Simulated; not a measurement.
{"formula": "Li3N", "space_group": "P6/mmm", "property": "the elastic constants, and the bulk, shear and Young's moduli", "method": {"name": "small strains, starting from the crystal as relaxed in PBEsol", "program": "our DFT code", "run_in": "PBEsol", "as_run": ["Our DFT code strained the relaxed crystal, in PBEsol."], "in_general": "The cell is strained slightly along each independent direction, its atoms are relaxed, and the elastic constants are read from the stresses, in the ground state's own method and magnetic order. The moduli are Hill's means for a dense polycrystal at 0 K. They say how a perfect crystal gives at first, and nothing of when it yields or breaks. Our DFT code, VASP or ABINIT gives the forces and stresses, and our own scripts fit the constants to them. Outside our DFT code they also relax the atoms, and they correct VASP's stress for its cutoff."}, "notes": ["Our DFT code strained the relaxed crystal, in PBEsol."], "caution": "Some of these results are doubtful; see the notes after them.", "values": {"bulk_modulus_in_GPa": null, "shear_modulus_in_GPa": null, "Young's_modulus_in_GPa": null}, "structure": {"cell": {"a": 3.607, "c": 3.844}, "sites": [["Li", "1a", 0, 0, 0], ["Li", "2d", "1/3", "2/3", 0.5], ["N", "1b", 0, 0, 0.5]], "relaxed_in": "PBEsol", "starting_structure": "a measured one from the Crystallography Open Database"}, "notes_on_the_results": {"notes": ["Stiffness: a strain of about 1% moves atoms by up to 0.16 Å, too far for the stresses to be taken as linear in it, so there are no reliable elastic constants. The crystal is very soft along that motion, or unstable. Atoms of the site Li2 move furthest, one of them roughly along c, under the strain ε₁ = −0.3%, ε₂ = −0.7%, ε₄ = −0.8%, ε₅ = +1.3%, ε₆ = −0.9% (x along a and y in the plane of a and b).", "A linear fit to the stresses all the same gives, in GPa, C₁₁ = 111, C₁₂ = 31.4, C₁₃ = 6.9, C₃₃ = 147, C₄₄ = 14.7 (atoms relaxed under strains of about 1%, x along a and y in the plane of a and b). Hill's mean of those gives a bulk modulus of 51.0 GPa and a shear modulus of 30.2 GPa. These numbers may be far off, and don't count as results."]}, "run_times": {"this_calculation": ["Our DFT code, PBEsol relaxation in a fixed cell for the elastic constants, 4 runs (4 atoms, 8×8×8 k-mesh): from 1 s (1 step) to 12 s (10 steps) on 4 vCPUs (Intel Xeon), summing to 26 s."]}}